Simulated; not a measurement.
{"formula": "ScHfPtZn", "space_group": "F-43m", "property": "relaxed structure and formation energy", "method": {"name": "r²SCAN", "program": "dft", "known_error": "On alloys and other crystals with few anions or none in our tests, it missed measured formation enthalpies by 0.05 eV per atom and volumes by 1.5% on average. Its competing phases and elements may have used any of our builds. Put on one zero, their energies agreed within 0.13 meV per atom in nine of ten, but about one magnetic run in fifty ended in another state."}, "notes": ["A learned potential took the relaxation's first steps, and DFT finished it. No distortion of lower symmetry was looked for, except any that an order of spins or orbitals brings, so the crystal may be unstable against one.", "The values with spin–orbit coupling rest on a further run, with no atom moved. All the others leave it out.", "The hull is built from a list of measured and predicted phases of these elements, in the same method. Most of those were relaxed by a learned potential and then loosely by DFT, which in a few left the potential's cell as it was.", "In our tests the cohesive energies of 22 transition metals missed by 0.4 eV per atom on average, and a compound carries its elements' errors in proportion.", "The states at the Fermi level are averaged over about 0.1 eV.", "The formation energy is relative to hcp Sc (ferromagnetic in r²SCAN, unlike the real metal; the moments lower that metal by about 40 meV per Sc atom), hcp Hf, fcc Pt and hcp Zn.", "Our list of phases has no other structure of this formula, so none was compared."], "structure": {"cell": {"a": 6.607}, "sites": [["Sc", "4a", 0, 0, 0], ["Hf", "4b", 0.5, 0.5, 0.5], ["Pt", "4c", 0.25, 0.25, 0.25], ["Zn", "4d", 0.75, 0.75, 0.75]], "relaxed_in": "r²SCAN", "before_relaxation": {"source": "a calculated one from the Alexandria database", "space_group": "F-43m", "cell": {"a": 6.638}, "sites": [["Sc", "4a", 0, 0, 0], ["Hf", "4b", 0.5, 0.5, 0.5], ["Pt", "4c", 0.25, 0.25, 0.25], ["Zn", "4d", 0.75, 0.75, 0.75]]}}, "values": {"formation_energy_eV_per_atom": -0.731, "energy_above_hull_meV_per_atom": 102, "cohesive_energy_eV_per_atom": 5.12, "band_gap_eV": 0.0, "states_at_fermi_level_per_eV_per_atom": 0.83, "unenhanced_sommerfeld_coefficient_mJ_per_K2_per_mol_of_atoms": 1.95, "density_g_per_cm3": 11.14, "volume_Å3_per_atom": 18.03, "magnetic_order": "none", "formation_energy_with_spin_orbit_eV_per_atom": -0.731, "band_gap_with_spin_orbit_eV": 0.0, "states_at_fermi_level_with_spin_orbit_per_eV_per_atom": 0.8, "dimensions_of_bonding": 3, "is_polar": false, "nearest_neighbours_Å": {"Hf–Pt": 2.86, "Sc–Pt": 2.86, "Sc–Zn": 2.86}, "neighbours": {"Sc": "4 Pt at 2.86 Å, 4 Zn at 2.86 Å and 6 Hf at 3.30 Å", "Hf": "4 Pt at 2.86 Å, 4 Zn at 2.86 Å and 6 Sc at 3.30 Å", "Pt": "4 Sc at 2.86 Å, 4 Hf at 2.86 Å and 6 Zn at 3.30 Å", "Zn": "4 Sc at 2.86 Å, 4 Hf at 2.86 Å and 6 Pt at 3.30 Å"}, "lowest_mixture_of_other_formulas": [{"formula": "ScZn2", "space_group": "P6/mmm", "share_of_atoms": 0.375, "formation_energy_eV_per_atom": -0.407, "structure_is_by_analogy": true}, {"formula": "ScHfPt", "space_group": "Pnma", "share_of_atoms": 0.375, "formation_energy_eV_per_atom": -1.0, "structure_is_by_analogy": true}, {"formula": "HfPt", "space_group": "Cmcm", "share_of_atoms": 0.25, "formation_energy_eV_per_atom": -1.221, "structure_is_from": "the Materials Project"}], "energy_above_that_mixture_meV_per_atom": 102}, "notes_on_the_results": {"notes": ["No lower state came from starting with parallel or opposed spins."]}, "run_times": {"relaxation_and_ground_state": ["The learned potential PET-MAD, first guess at the structure, which DFT may not use (4 atoms): 13 s on 4 vCPUs (Intel Xeon).", "r²SCAN single point, 8 runs: from 4 s (4 atoms, 8×8×8 k-mesh, light settings) to 20 s (8 atoms, 216 k-points, spin-polarised, light settings) on 4 vCPUs, summing to 74 s.", "r²SCAN relaxation, 2 runs (4 atoms, 4 steps): 10 s (8×8×8 k-mesh) and 20 s (14×14×14 k-mesh) on 4 vCPUs (Intel Xeon).", "r²SCAN single point with band energies (4 atoms, 9×9×9 k-mesh, bands at 108 k-points): 8 s on 4 vCPUs (AMD EPYC).", "r²SCAN single point with density of states (4 atoms, 12×12×12 k-mesh): 10 s on 4 vCPUs (AMD EPYC).", "r²SCAN+SOC single point with density of states (4 atoms, 12×12×12 k-mesh): 11 s on 16 vCPUs (Intel Xeon).", "Together these used 12 vCPU-minutes."]}}